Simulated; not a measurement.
{"formula": "Sc4As2PSe", "space_group": "P2/m", "property": "relaxed structure and formation energy", "method": {"name": "r²SCAN", "program": "dft", "known_error": "On compounds other than oxides and halides in our tests, it missed measured formation enthalpies by 0.06 eV per atom and volumes by 1.6% on average. Its competing phases and elements may have used any of our builds. Put on one zero, their energies agreed within 0.13 meV per atom in nine of ten, but about one magnetic run in fifty ended in another state."}, "notes": ["A learned potential took the relaxation's first steps, and DFT finished it. No distortion of lower symmetry was looked for, except any that an order of spins or orbitals brings, so the crystal may be unstable against one.", "The hull is built from a list of measured and predicted phases of these elements, in the same method. Most of those were relaxed by a learned potential and then loosely by DFT, which in a few left the potential's cell as it was.", "In our tests the cohesive energies of 22 transition metals missed by 0.4 eV per atom on average, and a compound carries its elements' errors in proportion.", "The states at the Fermi level are averaged over about 0.1 eV.", "A label such as Sc1 counts that element's sites, in the structure's order.", "The formation energy is relative to hcp Sc (ferromagnetic in r²SCAN, unlike the real metal; the moments lower that metal by about 40 meV per Sc atom), black As (not its usual form), black P (measured enthalpies usually start from red P or else from white P, which lies higher) and trigonal Se.", "Our list of phases has no other structure of this formula, so none was compared."], "values": {"formation_energy_eV_per_atom": -1.723, "energy_above_hull_meV_per_atom": 14, "cohesive_energy_eV_per_atom": 5.19, "band_gap_eV": 0.0, "states_at_fermi_level_per_eV_per_atom": 0.23, "unenhanced_sommerfeld_coefficient_mJ_per_K2_per_mol_of_atoms": 0.55, "density_g_per_cm3": 4.56, "volume_Å3_per_atom": 20.01, "magnetic_order": "none", "dimensions_of_bonding": 3, "is_polar": false, "nearest_neighbours_Å": {"Sc–As": 2.68, "Sc–P": 2.68, "Sc–Se": 2.75}, "neighbours": {"Sc1": "3 As (1 at 2.68 and 2 at 2.75 Å), 2 P at 2.69 Å and 1 Se at 2.75 Å [ScAs₃P₂Se octahedron]", "Sc2": "3 As (2 at 2.68 and 1 at 2.75 Å), 1 P at 2.68 Å and 2 Se at 2.76 Å [ScAs₃PSe₂ octahedron]", "As1": "6 Sc at 2.68 Å", "As2": "6 Sc at 2.75 Å", "P": "6 Sc (2 at 2.68 and 4 at 2.69 Å)", "Se": "6 Sc (2 at 2.75 and 4 at 2.76 Å)"}, "shortest_distances_of_other_pairs_Å": {"Sc–Sc": 3.73}, "lowest_mixture_of_other_formulas": [{"formula": "Sc6As5Se", "space_group": "C2/m", "share_of_atoms": 0.6, "formation_energy_eV_per_atom": -1.673, "structure_is_from": "Alexandria"}, {"formula": "Sc3P2Se", "space_group": "P6_3/mmc", "share_of_atoms": 0.3, "formation_energy_eV_per_atom": -1.825, "structure_is_by_analogy": true}, {"formula": "Sc2PSe", "space_group": "P6_3/mmc", "share_of_atoms": 0.1, "formation_energy_eV_per_atom": -1.861, "structure_is_by_analogy": true}], "energy_above_that_mixture_meV_per_atom": 14}, "structure": {"cell": {"a": 6.643, "b": 3.838, "c": 6.655, "beta": 109.41}, "sites": [["Sc", "2m", 0.2524, 0, 0.7585], ["Sc", "2n", 0.2457, 0.5, 0.2397], ["As", "1a", 0, 0, 0], ["As", "1f", 0, 0.5, 0.5], ["P", "1e", 0.5, 0.5, 0], ["Se", "1g", 0.5, 0, 0.5]], "relaxed_in": "r²SCAN", "before_relaxation": {"source": "a calculated one from the Alexandria database", "space_group": "P2/m", "cell": {"a": 6.651, "b": 3.844, "c": 6.663, "beta": 109.32}, "sites": [["Sc", "2m", 0.2537, 0, 0.7592], ["Sc", "2n", 0.2467, 0.5, 0.2398], ["As", "1a", 0, 0, 0], ["As", "1f", 0, 0.5, 0.5], ["P", "1e", 0.5, 0.5, 0], ["Se", "1g", 0.5, 0, 0.5]]}}, "notes_on_the_results": {"notes": ["Through its 3 As, 2 P and 1 Se, Sc1 shares edges with 12 Sc, and corners with 6 Sc (Sc–As/P/Se–Sc 180°). Through its 3 As, 1 P and 2 Se, Sc2 shares edges with 12 Sc, and corners with 6 Sc (Sc–As/P/Se–Sc 180°).", "No lower state came from starting with parallel spins."]}, "run_times": {"relaxation_and_ground_state": ["The learned potential PET-MAD, first guess at the structure, which DFT may not use (8 atoms): 10 s on 4 vCPUs (AMD EPYC).", "r²SCAN single point, 4 runs (8 atoms): from 13 s (224 k-points, light settings) to 22 s (224 k-points, spin-polarised, light settings) on 4 vCPUs (AMD EPYC), summing to 72 s.", "r²SCAN single point (8 atoms, 560 k-points): 13 s on 16 vCPUs (AMD EPYC).", "r²SCAN relaxation, 2 runs (8 atoms): 6 s (240 k-points, 5 steps) and 20 s (560 k-points, 4 steps) on 16 vCPUs (AMD EPYC).", "r²SCAN single point with band energies (8 atoms, 250 k-points, bands at 394 k-points): 11 s on 16 vCPUs (AMD EPYC).", "Together these used 19 vCPU-minutes."]}}